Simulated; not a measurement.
{"title": "Surface group's replacement, on amorphous Si₂N₂O with 1.7 NH₂, 3.4 OH and 3.4 NH per nm²: N₂H₄ replaces a surface NH₂ with NHNH₂, releasing NH₃", "sort": "surface group's replacement", "process": "Steps of this sort occur in a surface's treatment before or during atomic layer deposition. These molecules and this surface are one of many combinations that were calculated for comparison, and need not be a working process.", "equation": "NH₂* + N₂H₄ → NHNH₂* + NH₃", "notation": "A star marks what is bound to the surface.", "surface": "amorphous Si₂N₂O with 1.7 NH₂, 3.4 OH and 3.4 NH per nm²", "molecules": ["N₂H₄, hydrazine", "NH₃, ammonia"], "series": [{"series": "on several surfaces: N₂H₄ replaces a surface NH₂ with NHNH₂, releasing NH₃", "what_changes": "the surface", "here": "amorphous Si₂N₂O with 1.7 NH₂, 3.4 OH and 3.4 NH per nm²"}, {"series": "on amorphous Si₂N₂O with 1.7 NH₂, 3.4 OH and 3.4 NH per nm²: HY replaces a surface NH₂ with Y, releasing NH₃", "what_changes": "the molecule HY", "here": "N₂H₄"}], "method": {"slab": "The slab was cut from a glass that learned NEP potentials quenched from the melt, and that r²SCAN+rVV10 relaxed to zero stress. Its lower part is held, and the cut bonds there are capped with H. The learned PET-MAD-S 1.6 annealed both the glass and the slab's top, and r²SCAN+rVV10 then chose among several forms. This is one patch of 1.2 nm² of one glass, whose sites differ from each other and from other patches'. Its top has tetrahedra that share an edge, which may be unusually reactive. For this record DFT relaxed all but the 43 held atoms of the slab's 115 (Si₃₅N₃₈H₂₄O₁₈), in a periodic cell of 10.92 by 10.79 Å at 90° (1.18 nm²) that is 27.5 Å high. Any DFT that went into making the slab beforehand, as for its lattice constants, was done in our DFT code, another plane-wave PAW code.", "dft": "Plane-wave PAW DFT in VASP 6.6.1, with a cutoff of 500 eV, the Γ point alone, Gaussian smearing of 0.01 eV and a dipole correction. Each gas is one molecule in a box, at the same cutoff. The PAW datasets are VASP's H_GW, N_GW_new, O_GW_new and Si, whose projectors are applied in real space on slabs. Structures were converged on r²SCAN+rVV10's own forces, to 0.03 eV/Å unless a doubt says otherwise, by our optimiser, in which a learned potential only chooses the next point. Each energy is then a single point from a fresh start, with its total moment held at a whole number. Where a closed shell on a slab had orbitals that polarise easily, or a narrow gap, a start with opposed moments was tried too, and a triplet if that won, if the gap was narrow or, in r²SCAN+rVV10, if one atom had filled and empty levels close together. A molecule with a small gap was tried at other total moments. Other methods began from r²SCAN+rVV10's moments, and on a slab kept an open shell's total. The lowest state is given, and that search can miss a lower one. The values in HSE06-D3(BJ), rev-vdW-DF2 and RPBE are such single points on r²SCAN+rVV10's structures, and not those methods' own minima or saddles. RPBE has no dispersion term, so can put a state that dispersion binds, as it does a large adsorbed molecule, far too high. Short launches in RPBE start each run, seed its spins, and print the charges of r²SCAN+rVV10's orbitals, which they then hold still. Their energies and forces, of which VASP can warn, aren't used.", "search": "Paths were searched with the potential PET-MAD (PET-MAD-S 1.6, learned from r²SCAN without spin), with D3(BJ) added. From 2 choices of reacting atoms it relaxed 221 poses with the bonds half made, tried to climb from 32 of them to saddles, and drove the bonds from 20 other starts, and found 44 paths, repeats included. A second learned potential made 143 further searches for saddles and relaxed 200 poses of the adsorbed gas. 8 of the lowest paths were then tried in DFT. The record gives one that runs downhill from the gas if there is one, and otherwise the lowest, preferring those without side reactions. Each saddle has a negative curvature in DFT, and was followed down on both sides. A lower path, or another reaction altogether, may exist. Any barrier between the gas and the path's start wasn't searched for in DFT.", "zero_point_terms": "They are harmonic, from the vibrations of 13 atoms at and around the reacting bonds, with all the others held. Each is for r²SCAN+rVV10's own states, and needn't suit a method whose value is between others. DFT's are from central differences of 0.03 Å, which soften the turning of an X–H, so that a free H₂'s or HF's reads up to about 200i cm⁻¹. "}, "known_errors": ["This sort of step hasn't been checked against measurements. Where 17 of our saddles' energies from the gas were set against experiments, mostly for small molecules on silicon and metals, r²SCAN+rVV10 was off by 0.38 eV on average (70% of their mean size), and too low in 16. On the same structures the error was 0.30 eV (55%) in rev-vdW-DF2, 0.28 eV (51%) in RPBE. These checks, and any counts of repeated searches, are from calculations in our DFT code, another code. On our DFT code's structures for 81 cases, VASP's barriers and energies differed from that code's by a mean 0.016 eV in r²SCAN+rVV10 (1.4% of their mean size), by 0.009 eV or less in HSE06-D3(BJ) and RPBE (under 1%), and by 0.031 eV in rev-vdW-DF2 (3%). In the 38 quickest of 64 cases that were repeated whole, r²SCAN+rVV10's values differed by a median 0.013 eV (1%). But three of those searches ended with another path or site, and had values up to fourfold, or 1.5 eV, apart.", "In 97 random steps of this kind, searched with one potential, a second search with twice the tries found a path more than 0.1 eV lower, or one with no barrier, in 16, where barriers averaged 0.9 eV. Three slower ones hadn't ended, and neither search can find a mechanism that wasn't among its routes.", "In our DFT code, a finer k-mesh moved barriers and reaction energies by under 0.01 eV on average (under 1%), and by 0.17 eV at most.", "Energies are electronic ones, extrapolated to no smearing, with no zero-point, thermal or entropy terms and no spin–orbit coupling. They hold for this slab and coverage, and the slab's size wasn't varied for this case."], "reacting_bonds": {"site_and_mechanism": "in place of an NH₂ bonded to one Si, with the molecule's hydrogen going straight to the NH₂", "bonds_to_form": ["H118–N113", "Si84–N116"], "bonds_to_break": ["N116–H118"], "bonds_free_to_break_or_stay": ["Si84–N113"]}, "outcome": "One saddle was found on the path.", "values": [{"quantity": "barrier", "definition": "The energy of the saddle less that of the adsorbed complex. The path itself starts 0.26 eV above the latter, and no barrier between those two was calculated.", "eV": {"r²SCAN+rVV10": 1.46, "HSE06-D3(BJ)": 1.54, "rev-vdW-DF2": 1.39, "RPBE": 1.56}, "agreement": "The slab's 3 methods with dispersion span 0.15 eV, or 10% of r²SCAN+rVV10's value.", "zero_point_term_to_add_eV": {"r²SCAN+rVV10": -0.12}}, {"quantity": "saddle's energy from the gas", "definition": "The energy of the saddle less that of the reactants apart. It's negative where the saddle lies below the gas's level.", "eV": {"r²SCAN+rVV10": 0.48, "HSE06-D3(BJ)": 0.58, "rev-vdW-DF2": 0.46, "RPBE": 1.38}, "agreement": "The slab's 3 methods with dispersion agree on the sign, and span 0.12 eV, or 25% of r²SCAN+rVV10's value. RPBE, without dispersion, has the same sign as r²SCAN+rVV10.", "zero_point_term_to_add_eV": {"r²SCAN+rVV10": 0.0}}, {"quantity": "reverse barrier", "definition": "The energy of the saddle less that of the path's end.", "eV": {"r²SCAN+rVV10": 1.09, "HSE06-D3(BJ)": 1.16, "rev-vdW-DF2": 1.08, "RPBE": 1.34}, "agreement": "The slab's 3 methods with dispersion span 0.08 eV, or 7% of r²SCAN+rVV10's value.", "zero_point_term_to_add_eV": {"r²SCAN+rVV10": -0.05}}, {"quantity": "adsorption energy", "definition": "The energy of the adsorbed complex less that of the reactants apart. It's negative where the gas binds, before it reacts. Only places near the reacting sites were searched.", "eV": {"r²SCAN+rVV10": -0.98, "HSE06-D3(BJ)": -0.96, "rev-vdW-DF2": -0.92, "RPBE": -0.18}, "agreement": "The slab's 3 methods with dispersion agree on the sign, and span 0.06 eV, or 6% of r²SCAN+rVV10's value. RPBE, without dispersion, has the same sign as r²SCAN+rVV10.", "zero_point_term_to_add_eV": {"r²SCAN+rVV10": 0.11}}, {"quantity": "reaction energy", "definition": "The energy of the products apart less that of the reactants apart. It's negative where the step releases energy. The surface after was relaxed from this path's end, and may not be in its lowest form.", "eV": {"r²SCAN+rVV10": -0.09, "HSE06-D3(BJ)": -0.07, "rev-vdW-DF2": -0.13, "RPBE": 0.13}, "agreement": "The slab's 3 methods with dispersion agree on the sign, and span 0.06 eV. RPBE, without dispersion, has the opposite sign to r²SCAN+rVV10.", "zero_point_term_to_add_eV": {"r²SCAN+rVV10": -0.01}}, {"quantity": "reaction energy to the lowest product found", "definition": "The same equation's energy, to the lowest product of a separate search over sites and conformers, which a learned potential proposed and DFT relaxed. No path to that product was calculated. This case's series take this value. Its route or site, before it relaxed: in place of an NH₂ bonded to one Si, with the molecule's hydrogen going straight to the NH₂. In it Si76 is bonded to O78, N116, N70, N61 and Si57; N116 is bonded to H119, N117 and Si76.", "eV": {"r²SCAN+rVV10": -0.38, "HSE06-D3(BJ)": -0.35, "rev-vdW-DF2": -0.37, "RPBE": -0.08}, "agreement": "The slab's 3 methods with dispersion agree on the sign, and span 0.03 eV, or 8% of r²SCAN+rVV10's value. RPBE, without dispersion, has the same sign as r²SCAN+rVV10."}, {"quantity": "reaction energy before anything leaves", "definition": "The energy of the path's end less that of the reactants apart.", "eV": {"r²SCAN+rVV10": -0.61, "HSE06-D3(BJ)": -0.58, "rev-vdW-DF2": -0.62, "RPBE": 0.04}, "agreement": "The slab's 3 methods with dispersion agree on the sign, and span 0.04 eV, or 7% of r²SCAN+rVV10's value. RPBE, without dispersion, has the opposite sign to r²SCAN+rVV10.", "zero_point_term_to_add_eV": {"r²SCAN+rVV10": 0.05}}, {"quantity": "desorption energy of what leaves", "definition": "The energy of the products apart less that of the path's end. It includes the surface's relaxation afterwards, and no barrier to it was searched for.", "eV": {"r²SCAN+rVV10": 0.52, "HSE06-D3(BJ)": 0.51, "rev-vdW-DF2": 0.49, "RPBE": 0.09}, "agreement": "The slab's 3 methods with dispersion agree on the sign, and span 0.03 eV, or 6% of r²SCAN+rVV10's value. RPBE, without dispersion, has the same sign as r²SCAN+rVV10.", "zero_point_term_to_add_eV": {"r²SCAN+rVV10": -0.06}}], "rate_constants": {"about": "log₁₀ of rates in s⁻¹ over one saddle at one site, by harmonic transition-state theory. Each takes its method's energies, and r²SCAN+rVV10's quantum vibrations of the atoms that the zero-point terms cover, with those under 50 cm⁻¹ raised to that. The spread is that of the methods with dispersion. It isn't the whole error, since tunnelling, other paths, anharmonic motion and the other atoms' entropy are left out. None is given where a barrier is too low for the theory, or from a molecule that the method binds by under 3kT. They haven't been checked against measurements, and aren't rates of growth or etching.", "tables": [{"of": "From the gas over the saddle. It's for a free site and an ideal gas at 1 Torr, and holds while adsorbed molecules mostly desorb again. None is given where they would mostly fill the site.", "rates": [{"celsius": 100, "log10_per_second": {"r²SCAN+rVV10": null, "HSE06-D3(BJ)": -7.3, "rev-vdW-DF2": -5.7, "RPBE": -18.1}}, {"celsius": 200, "log10_per_second": {"r²SCAN+rVV10": -4.6, "HSE06-D3(BJ)": -5.7, "rev-vdW-DF2": -4.4, "RPBE": -14.2}, "spread_in_decades": 1.3}, {"celsius": 300, "log10_per_second": {"r²SCAN+rVV10": -3.7, "HSE06-D3(BJ)": -4.6, "rev-vdW-DF2": -3.6, "RPBE": -11.6}, "spread_in_decades": 1.0}, {"celsius": 400, "log10_per_second": {"r²SCAN+rVV10": -3.1, "HSE06-D3(BJ)": -3.9, "rev-vdW-DF2": -3.0, "RPBE": -9.8}, "spread_in_decades": 0.9}]}, {"of": "From the adsorbed complex over the saddle. The molecule can desorb instead, so this doesn't rank gases by how readily they react.", "rates": [{"celsius": 100, "log10_per_second": {"r²SCAN+rVV10": -5.9, "HSE06-D3(BJ)": -7.0, "rev-vdW-DF2": -4.9, "RPBE": null}, "spread_in_decades": 2.1}, {"celsius": 200, "log10_per_second": {"r²SCAN+rVV10": -2.1, "HSE06-D3(BJ)": -3.0, "rev-vdW-DF2": -1.3, "RPBE": null}, "spread_in_decades": 1.7}, {"celsius": 300, "log10_per_second": {"r²SCAN+rVV10": 0.4, "HSE06-D3(BJ)": -0.3, "rev-vdW-DF2": 1.1, "RPBE": null}, "spread_in_decades": 1.4}, {"celsius": 400, "log10_per_second": {"r²SCAN+rVV10": 2.2, "HSE06-D3(BJ)": 1.6, "rev-vdW-DF2": 2.7, "RPBE": null}, "spread_in_decades": 1.1}]}, {"of": "Backwards from the path's end over the saddle. The molecule can desorb instead, so this doesn't rank gases by how readily they react.", "rates": [{"celsius": 100, "log10_per_second": {"r²SCAN+rVV10": -2.5, "HSE06-D3(BJ)": -3.5, "rev-vdW-DF2": -2.4, "RPBE": null}, "spread_in_decades": 1.1}, {"celsius": 200, "log10_per_second": {"r²SCAN+rVV10": 0.3, "HSE06-D3(BJ)": -0.5, "rev-vdW-DF2": 0.4, "RPBE": null}, "spread_in_decades": 0.9}, {"celsius": 300, "log10_per_second": {"r²SCAN+rVV10": 2.2, "HSE06-D3(BJ)": 1.5, "rev-vdW-DF2": 2.2, "RPBE": null}, "spread_in_decades": 0.7}, {"celsius": 400, "log10_per_second": {"r²SCAN+rVV10": 3.5, "HSE06-D3(BJ)": 2.9, "rev-vdW-DF2": 3.5, "RPBE": null}, "spread_in_decades": 0.6}]}]}, "notes": ["HSE06-D3(BJ)'s exact exchange is on VASP's coarser grid (PRECFOCK = Fast). "], "states": {"about": "All of these are r²SCAN+rVV10's, unless a key names another method. An atom's number is its place in the cell, and a bonded neighbour is any atom within about 1.3 times the sum of the covalent radii, which at a saddle can be a mere contact. Energies count from the surface before the step, with any arriving gas far away. An imaginary wavenumber is from DFT's curvature along a direction that the optimiser's model gave, so its size is roughly a lower limit. Stiff vibrations are the harmonic ones above 1300 cm⁻¹, of the atoms around the reacting bonds alone. A slab's gap and edges are those of the whole thin slab at its k-points, surface states and underside included, so they aren't the material's own. Where a molecule has no bound empty level, its LUMO is a state of its box. The dipole is the whole cell's, and is positive where its positive end is on top. Bader's charges are left out where their basins were doubtful, and on a slab with covalent bonds between like atoms, where their signs can mislead. Hirshfeld's are on another scale, and are usually several times smaller. ", "in_order": [{"state": "the surface before the step", "is": "a minimum", "lengths_Å": {"Si84–N113": 1.71}, "stiff_vibrations_per_cm": [1572, 3529, 3615], "bonded_neighbours_Å": {"Si84": "O74 1.63, O78 1.64, N113 1.71, N77 1.72", "N113": "H114 1.01, H115 1.01, Si84 1.71"}, "hirshfeld_charges_e": {"Si84": 0.53, "N113": -0.31}, "gap_eV": {"r²SCAN+rVV10": 4.44, "HSE06-D3(BJ)": 5.19}, "band_edges_from_the_vacuum_eV": {"r²SCAN+rVV10": {"highest_filled": -5.58, "lowest_empty": -1.15}, "HSE06-D3(BJ)": {"highest_filled": -6.25, "lowest_empty": -1.06}}, "dipole_e_Å": -0.11}, {"state": "the arriving gas", "is": "a molecule of N₂H₄", "lengths_Å": {"N116–H118": 1.02}, "stiff_vibrations_per_cm": [1328, 1666, 1680, 3418, 3430, 3524, 3530], "bonded_neighbours_Å": {"N116": "H119 1.01, H118 1.02, N117 1.43", "H118": "N116 1.02"}, "hirshfeld_charges_e": {"N116": -0.2, "H118": 0.1}, "homo_lumo_gap_eV": {"r²SCAN+rVV10": 5.76, "HSE06-D3(BJ)": 6.31}}, {"state": "the adsorbed complex", "is": "a minimum off the path, the lowest that was found with the gas whole, which may lie at another site", "energy_eV": -0.98, "lengths_Å": {"N116–H118": 1.02, "N117–H110": 1.54, "N116–H114": 1.98}, "bonded_neighbours_Å": {"H110": "O109 1.04", "H114": "N113 1.03", "N116": "H119 1.01, H118 1.02, N117 1.44", "N117": "H121 1.02, H120 1.02, N116 1.44", "H118": "N116 1.02"}, "hirshfeld_charges_e": {"H110": 0.09, "H114": 0.07, "N116": -0.14, "N117": -0.1, "H118": 0.1}, "gap_eV": {"r²SCAN+rVV10": 4.51, "HSE06-D3(BJ)": 5.29}, "dipole_e_Å": -0.05}, {"state": "the path's start", "is": "a minimum", "energy_eV": -0.72, "lengths_Å": {"H118–N113": 2.84, "Si84–N116": 2.1, "N116–H118": 1.02, "Si84–N113": 1.72}}, {"state": "the saddle", "is": "a saddle", "energy_eV": 0.48, "lengths_Å": {"H118–N113": 1.23, "Si84–N116": 1.99, "N116–H118": 1.36, "Si84–N113": 1.91}, "angles_deg": {"N116–H118–N113": 130, "Si84–N113–H118": 80, "H118–N116–Si84": 74, "N113–Si84–N116": 74}, "imaginary_wavenumber_per_cm": 1166, "bonded_neighbours_Å": {"Si84": "O74 1.65, O78 1.66, N77 1.80, N113 1.91, N116 1.99", "N113": "H115 1.02, H114 1.02, H118 1.23, Si84 1.91", "N116": "H119 1.02, N117 1.44, Si84 1.99", "H118": "N113 1.23"}, "hirshfeld_charges_e": {"Si84": 0.52, "N113": -0.21, "N116": -0.16, "H118": 0.08}, "gap_eV": {"r²SCAN+rVV10": 4.32, "HSE06-D3(BJ)": 4.96}, "dipole_e_Å": 0.14}, {"state": "the path's end", "is": "a minimum", "energy_eV": -0.61, "lengths_Å": {"H118–N113": 1.02, "Si84–N116": 1.73, "N116–H118": 3.64, "Si84–N113": 3.82}, "bonded_neighbours_Å": {"Si84": "O74 1.63, O78 1.64, N77 1.72, N116 1.73", "N113": "H115 1.01, H114 1.02, H118 1.02", "N116": "H119 1.01, N117 1.47, Si84 1.73", "H118": "N113 1.02"}, "hirshfeld_charges_e": {"Si84": 0.53, "N113": -0.26, "N116": -0.21, "H118": 0.08}, "gap_eV": {"r²SCAN+rVV10": 4.44, "HSE06-D3(BJ)": 5.23}, "dipole_e_Å": -0.08}, {"state": "the surface after the step", "is": "a minimum", "lengths_Å": {"Si84–N116": 1.72}, "stiff_vibrations_per_cm": [1302, 1459, 1640, 3407, 3474, 3501], "bonded_neighbours_Å": {"Si84": "O74 1.63, O78 1.64, N116 1.72, N77 1.73", "N116": "H119 1.01, N117 1.46, Si84 1.72"}, "hirshfeld_charges_e": {"Si84": 0.53, "N116": -0.23}, "gap_eV": {"r²SCAN+rVV10": 4.37, "HSE06-D3(BJ)": 5.25}, "band_edges_from_the_vacuum_eV": {"r²SCAN+rVV10": {"highest_filled": -5.67, "lowest_empty": -1.3}, "HSE06-D3(BJ)": {"highest_filled": -6.41, "lowest_empty": -1.17}}, "dipole_e_Å": -0.22}, {"state": "the leaving gas", "is": "a molecule of NH₃", "lengths_Å": {"H118–N113": 1.01}, "stiff_vibrations_per_cm": [1661, 1665, 3449, 3571, 3573], "bonded_neighbours_Å": {"N113": "H114 1.01, H115 1.01, H118 1.01", "H118": "N113 1.01"}, "hirshfeld_charges_e": {"N113": -0.3, "H118": 0.1}, "homo_lumo_gap_eV": {"r²SCAN+rVV10": 6.21, "HSE06-D3(BJ)": 6.75}}]}, "structures": {"about": "Positions in Å of the reacting groups and the atoms that hold them, with the vacuum along +z. The slab is periodic in its plane, so two bonded atoms may be printed a cell apart. The minima and saddles are r²SCAN+rVV10's.", "the path's start": "O74 6.51 0.99 14.67; N77 4.39 2.42 14.85; O78 6.67 3.79 14.88; Si84 6.06 2.36 15.50; N113 5.62 2.30 17.16; H114 4.66 2.39 17.46; H115 6.24 2.53 17.92; N116 7.99 2.02 16.23; N117 8.15 0.71 16.86; H118 8.41 2.73 16.84; H119 8.59 2.00 15.40; H120 7.75 0.05 16.18; H121 7.48 0.70 17.63", "the saddle": "O74 6.52 0.99 14.70; N77 4.41 2.42 14.84; O78 6.66 3.86 15.08; Si84 6.08 2.37 15.52; N113 5.46 2.51 17.31; H114 4.93 3.36 17.49; H115 4.90 1.74 17.65; N116 7.67 2.06 16.67; N117 8.06 0.70 16.91; H118 6.67 2.45 17.51; H119 8.51 2.58 16.44; H120 7.69 0.10 16.17; H121 7.67 0.37 17.79", "the path's end": "O74 6.62 1.03 14.55; N77 4.38 2.40 14.96; O78 6.69 3.79 14.86; Si84 6.06 2.35 15.33; N113 4.20 -0.33 17.32; H114 4.86 0.44 17.46; H115 4.05 -0.75 18.24; N116 6.61 2.02 16.94; N117 7.59 0.94 17.09; H118 4.65 -1.04 16.75; H119 7.01 2.84 17.39; H120 7.43 0.31 16.31; H121 7.32 0.41 17.91"}, "run_times": ["search for the step's paths with the learned potential PET-MAD and D3(BJ) (121 atoms): 7,030 s on 16 vCPUs (AMD EPYC).", "first guesses at the step's saddles with the learned potential PET-MAD and D3(BJ) (121 atoms): 484 s on 16 vCPUs (AMD EPYC).", "searches for saddles and their ends with a learned potential, and not DFT, 3 runs (121 atoms): 17 to 274 s each on one shared H100.", "turning groups about their bonds, with no energies: 2 s on 4 vCPUs (AMD EPYC).", "relaxations with a learned potential, and not DFT, 2 runs (117 to 121 atoms): 35 to 50 s each on one shared H100.", "checks of the proposed structures with the learned potential PET-MAD and D3(BJ), 2 runs (121 atoms): 45 to 270 s each on 8 vCPUs (AMD EPYC).", "r²SCAN+rVV10 relaxation in VASP, with the learned potential PET-MAD choosing the steps, 10 runs (115 to 121 atoms): 259 to 469 s each on 32 vCPUs (AMD EPYC, Intel Xeon).", "r²SCAN+rVV10 single point in VASP, after a rough start in RPBE, 13 runs (115 to 121 atoms): 191 to 461 s each on 32 vCPUs (AMD EPYC, Intel Xeon).", "r²SCAN+rVV10 relaxation of a molecule in VASP, with the learned potential PET-MAD choosing the steps, 2 runs (4 to 6 atoms): 109 to 188 s each on 8 vCPUs (AMD EPYC).", "r²SCAN+rVV10 single point of a molecule in VASP, after a rough start in RPBE, 2 runs (4 to 6 atoms): 97 to 118 s each on 8 vCPUs (AMD EPYC).", "r²SCAN+rVV10 search for saddles and their ends in VASP, with the learned potential PET-MAD choosing the steps (121 atoms): 11,344 s on 32 vCPUs (AMD EPYC).", "search for the lowest product with the learned potential PET-MAD and D3(BJ) (121 atoms): 602 s on 16 vCPUs (AMD EPYC).", "rev-vdW-DF2 single point in VASP, after a rough start in RPBE, 6 runs (115 to 121 atoms): 140 to 260 s each on 16 vCPUs (AMD EPYC, Intel Xeon).", "RPBE single point in VASP, after a rough start in RPBE, 6 runs (115 to 121 atoms): 117 to 196 s each on 16 vCPUs (AMD EPYC, Intel Xeon).", "HSE06-D3(BJ) single point in VASP, after a rough start in RPBE, 6 runs (115 to 121 atoms): 273 to 579 s each on 32 vCPUs (AMD EPYC, Intel Xeon).", "rev-vdW-DF2 single point of a molecule in VASP, after a rough start in RPBE, 2 runs (4 to 6 atoms): 39 to 43 s each on 8 vCPUs (AMD EPYC).", "RPBE single point of a molecule in VASP, after a rough start in RPBE, 2 runs (4 to 6 atoms): 21 to 24 s each on 8 vCPUs (AMD EPYC).", "HSE06-D3(BJ) single point of a molecule in VASP, after a rough start in RPBE, 2 runs (4 to 6 atoms): 31 to 35 s each on 8 vCPUs (AMD EPYC).", "r²SCAN+rVV10 force constants by finite differences in VASP, 5 runs (115 to 121 atoms): 3,321 to 4,838 s each on 32 vCPUs (AMD EPYC).", "r²SCAN+rVV10 force constants by finite differences in VASP, 2 runs (4 to 6 atoms): 529 to 969 s each on 8 vCPUs (AMD EPYC)."]}